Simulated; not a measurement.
{"formula": "Cu3Fe2(SeO3)6", "space_group": "P2_1/c", "property": "magnetic ground state among collinear orders", "method": {"name": "r²SCAN+U (U = 3 eV on Cu and 2.5 eV on Fe)", "program": "dft", "known_error": "On oxides and halides with a U in our tests, it told rightly whether a magnet has a net moment or is an antiferromagnet in 158 of 184, missed measured ordered moments by 0.3 μB on average, and gave an order to 10 of 11 that really have none. Its competing phases and elements may have used one too. Put on one zero, their energies agreed within 0.13 meV per atom in nine of ten, but about one magnetic run in fifty ended in another state."}, "notes": ["The moments are spins alone, and a site's is that within a sphere whose radius is about 0.4 of its atom's shortest bond.", "A label such as Cu1 counts that element's sites, in the structure's order.", "A real form can lie above another if it is made at high pressure or temperature. DFT can also misrank two forms, as r²SCAN puts rutile above anatase, and hcp Co above bcc.", "In our tests on ten oxides and oxychlorides of divalent Cu, the gap in r²SCAN with a U missed measured ones by 0.4 eV on average, and was from 1.0 too narrow to 0.4 too wide.", "Where Cu is beyond divalent, the gap and the moments can be false: r²SCAN with a U gave both to LaCuO₃, whose films are paramagnetic metals (Wang et al., arXiv:2504.07369, 2025)."], "caution": "Some of these results are doubtful; see the notes after them.", "values": {"magnetic_order": "antiferromagnetic", "kind_of_order_is_decided_in_this_method": true, "net_moment_μB_per_formula_unit": 0.0, "site_moments_μB": {"Cu1": [0.71, -0.71], "Cu2": [0.72, -0.72], "Fe": [4.0, -4.0], "O1": [0.09, -0.09], "O2": [0.08, -0.08], "O5": [0.07, -0.07], "O6": [0.06, -0.06], "O7": [0.06, -0.06], "O8": [0.09, -0.09], "O9": [0.07, -0.07]}, "list_of_orders": [{"order": "the ground state's order (spins opposed in all of the Cu2–Cu2 pairs at 3.05 Å, none of the Cu1–Cu2 pairs at 3.30 Å, all of the Cu1–Fe pairs at 3.50 Å and half of the Fe–Fe pairs at 5.78 Å)", "energy_meV_per_magnetic_atom": -16.3}, {"order": "spins opposed in all of the Cu2–Cu2 pairs at 3.05 Å, half of the Cu1–Cu2 pairs at 3.30 Å, half of the Cu1–Fe pairs at 3.50 Å and all of the Fe–Fe pairs at 5.78 Å", "energy_meV_per_magnetic_atom": -13.9}, {"order": "spins opposed in all of the Cu2–Cu2 pairs at 3.05 Å, half of the Cu1–Cu2 pairs at 3.30 Å, half of the Cu1–Fe pairs at 3.50 Å and none of the Fe–Fe pairs at 5.78 Å", "energy_meV_per_magnetic_atom": -13.5}, {"order": "Cu opposed to Fe (spins opposed in none of the Cu2–Cu2 pairs at 3.05 Å, none of the Cu1–Cu2 pairs at 3.30 Å, all of the Cu1–Fe pairs at 3.50 Å and none of the Fe–Fe pairs at 5.78 Å)", "energy_meV_per_magnetic_atom": -8.9}, {"order": "parallel spins", "energy_meV_per_magnetic_atom": 0}]}, "structure": {"cell": {"a": 5.409, "b": 18.953, "c": 9.147, "beta": 123.76}, "sites": [["Cu", "2a", 0, 0, 0], ["Cu", "4e", 0.2906, 0.0094, 0.6803], ["Fe", "4e", 0.2699, 0.1567, 0.2404], ["Se", "4e", 0.039, 0.7212, 0.0604], ["Se", "4e", 0.2392, 0.5966, 0.8593], ["Se", "4e", 0.4277, 0.6163, 0.4741], ["O", "4e", 0.0157, 0.7141, 0.2391], ["O", "4e", 0.07, 0.1934, 0.9936], ["O", "4e", 0.0781, 0.578, 0.3873], ["O", "4e", 0.1282, 0.5386, 0.9569], ["O", "4e", 0.2982, 0.5392, 0.7355], ["O", "4e", 0.3288, 0.0562, 0.8783], ["O", "4e", 0.4057, 0.1093, 0.4712], ["O", "4e", 0.4141, 0.7299, 0.1612], ["O", "4e", 0.4778, 0.5933, 0.3093]], "relaxed_in": "r²SCAN+U (U = 3 eV on Cu and 2.5 eV on Fe)", "starting_structure": "a measured one from the Crystallography Open Database"}, "ground_state": {"method": "r²SCAN+U", "program": "dft", "energy_above_hull_meV_per_atom": 6}, "notes_on_the_results": {"notes": ["By their coarse meshes of k-points, the list's energies can be several meV off.", "The crystal lies 6 meV per atom above another structure of this formula, a measured one (COD 1558109) in space group P2_1/c too but with its atoms arranged differently.", "Spins are opposed in all of the Cu2–Cu2 pairs at 3.06 Å and in none of the Cu1–Cu2 pairs at 3.29 Å.", "This is the lowest state found from 27 collinear starts. The list's distances and energies, per Cu or Fe atom, are from rougher runs with fewer k-points, on the structure relaxed from parallel spins. With the two compared states relaxed and with the full k-points, this state lies 16.8 meV per Cu or Fe atom below parallel spins. The list leaves out further states, from −13.2 up.", "The electrons with a U may settle in several states, and this is the lowest that a search found in this cell."]}}